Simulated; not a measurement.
{"property": "hyperfine couplings of a paramagnetic defect, as ESR and ENDOR would see them", "host": "rock-salt MgO", "formula": "MgO", "defect": "Pd on a site of Mg", "symbol": "Pd_Mg", "charge": 1, "spin_S": "1/2", "method": "Every coupling is calculated by DFT, and not measured, in the plane-wave PAW program VASP 6.6.1 (a patched build), with the tensors as in Szász, Hornos, Marsman and Gali (Phys. Rev. B 88, 075202). Each is under its method's name: the screened hybrid HSE06; DD-PBE0, an unscreened hybrid with a share of 1/ε∞ = 0.333 of exact exchange (with ε∞ from r²SCAN in our DFT code); the meta-GGA r²SCAN; or the GGA PBEsol. With less exact exchange a trapped carrier tends to spread further. The cell has 160 sites, on r²SCAN's lattice from our DFT code, with the Γ point alone, a cutoff of 405 eV and the PAW files Mg_pv, O and Pd_sv_GW. The starting structure and the spin came from an earlier search over sites, shapes and spins, in r²SCAN and HSE06 in our DFT code. HSE06 relaxed it at that spin, aiming at forces under 0.05 eV/Å. Each method was then made self-consistent at that one structure and spin, from HSE06's orbitals. The contact term includes VASP's perturbative term for the core's polarisation at O and Pd, which VASP finds with a GGA's potential in every method. It leaves out the frozen core's polarisation at Mg. No quadrupole coupling is given for Pd, as the field gradient there depends too much on the PAW file or on spin–orbit coupling. The calculation is scalar-relativistic, with no spin–orbit coupling, and so has no g shift and no orbital term. It has no vibrations either. Nuclear spins, moments and abundances are from EasySpin's table, after Stone (IAEA INDC(NDS)-0658 and 0650).", "lab_check": "For transition-metal guests' own nuclei, the method missed its check against 28 measured couplings: HSE06's median error in a coupling's size was 39%, with 8 within 30%. DD-PBE0's was 39%, r²SCAN's 51% and PBEsol's 48%. Even the 16 d³ and d⁵ ions of V to Fe, which have little orbital moment, were all too small in size in HSE06, by 30 to 57%. The 5 d⁷ and d⁸ ions of Co, Ni and Cu, whose orbital term is left out, were all too large, by 15 to 216%. For nuclei other than transition-metal guests' own, the method passed its check against 73 measured couplings of 45 centres: HSE06's median error in a coupling's size was 7%, with 65 within 30%. DD-PBE0's was 7%, r²SCAN's 10% and PBEsol's 19%. HSE06's median error in 16 measured quadrupole couplings' sizes was 8%, and 58 of 71 centres had the point group of their source's model. Signs weren't checked, and many of the measured values were read from abstracts or from others' tables. Another 8 measured centres have no finished calculation.", "known_error": "In tests in HSE06 on a few centres, the largest coupling of the atom with the most spin changed by up to 7% in a cell twice as large (5 centres, in SiC, AlN, Si₃N₄ and HfO₂), by up to 3% with a higher cutoff and finer grids (9 centres), and by under 1% when relaxed further (10). In the first two of those tests, weaker couplings changed by up to 11% and 6%. All of those were at the Γ point. For five more centres in smaller cells of InGaZnO₄, In₂O₃ and ZnO, three of them at a mean-value point, the higher cutoff and finer grids changed none by over 4%. In narrower gaps the spin reaches further, and the errors are larger: for Se⁺ in Si, in PBEsol, 512 sites on a mesh changed the nearest Si's coupling by about 20%, and a weaker one by over a factor of two. Each PAW file was tested on a few small radicals or free ions, against all-electron X2C in PySCF in the same functional, with the coupling's operator by our own code. Each isotope below has VASP's error in a for the worst test with s-like spin, and for the worst with pure p or d spin, whose a comes from polarisation alone, where there was such a test. Those errors are percentages of the all-electron HSE06 value, and a positive one lies on the side away from zero. With p or d spin, much of r²SCAN's and PBEsol's difference from HSE06 in a is this error in the core's treatment, so b and the atoms' spins compare the functionals more fairly. The field gradients weren't tested in that way. Quadrupole couplings of B, Zn, Ga, Ge and In may be somewhat off. Searching 47 defects again, with three times the random moves, found a state that was over 0.1 eV lower at 5 of their 154 stable charges (3%), all in oxides.", "definitions": "Couplings are for H = S·A·I, with the state's whole spin S, and include the sign of the isotope's magnetic moment. The isotropic part a is the contact term. The axial part b is half of the dipolar principal value of largest size, so an axial tensor has a + 2b along its axis and a − b across it. At g = 2, 28.0 MHz splits a line by 1 mT. Vzz is the electric field gradient's principal value of largest size, and η is |Vxx − Vyy|/|Vzz|. In the methods other than HSE06, b and Vzz are from the principal values whose axes lie nearest to HSE06's. An atom's spin is the net spin, in electrons, of all the space that is nearer to it than to any other atom, so a vacancy's is shared among its neighbours. The parts by angular momentum are those within its PAW sphere, which misses much of a diffuse orbital and can take in some of a neighbour's. Places are in Å from the defect's middle. They and the axes are in the Cartesian frame of the primitive cell below. A small v is a vacancy.", "notes": ["Spin lies in the d shell of Pd. Except in high-spin d⁵ and octahedral d³, the missing orbital term can change its couplings by up to a factor of three, or even their sign."], "structure_in_HSE06": {"in_words": "One Pd lies on a 6-fold site of Mg, with 6 O at 2.05 to 2.21 Å.", "atoms_as_element_x_y_z_spin": ["Pd 0.00 0.00 0.00 0.61", "O 0.00 0.00 -2.05 0.02", "O 0.00 0.00 2.05 0.02", "O 0.00 -2.05 0.00 0.02", "O 0.00 2.05 0.00 0.02", "O 2.21 0.00 0.00 0.15", "O -2.21 0.00 0.00 0.15"]}, "spin_on_all_atoms_by_element": {"HSE06": {"Mg": 0.01, "O": 0.38, "Pd": 0.61}, "DD-PBE0": {"Mg": 0.01, "O": 0.36, "Pd": 0.63}, "r²SCAN": {"Mg": 0.01, "O": 0.38, "Pd": 0.6}, "PBEsol": {"Mg": 0.02, "O": 0.43, "Pd": 0.55}}, "isotopes": {"¹⁰⁵Pd": {"I": "5/2", "γ/2π_MHz/T": -1.959, "Q_barn": 0.66, "natural_abundance_percent": 22.33, "tests_on_radicals": {"with pure d spin": {"all_electron_a_in_HSE06_MHz": 134, "VASP's_error_percent": {"HSE06": 2, "r²SCAN": 11, "PBEsol": 0}}}}, "¹⁷O": {"I": "5/2", "γ/2π_MHz/T": -5.774, "Q_barn": -0.0256, "natural_abundance_percent": 0.038, "tests_on_radicals": {"with s-like spin": {"all_electron_a_in_HSE06_MHz": -275, "VASP's_error_percent": {"HSE06": 3, "r²SCAN": 15, "PBEsol": 6}}, "with pure p spin": {"all_electron_a_in_HSE06_MHz": -58.8, "VASP's_error_percent": {"HSE06": 5, "r²SCAN": 69, "PBEsol": 19}}, "VASP's_error_in_b_in_HSE06_percent": 2}}, "²⁵Mg": {"I": "5/2", "γ/2π_MHz/T": -2.608, "Q_barn": 0.199, "natural_abundance_percent": 10.0, "tests_on_radicals": {"with s-like spin": {"all_electron_a_in_HSE06_MHz": -177, "VASP's_error_percent": {"HSE06": 0, "r²SCAN": -6, "PBEsol": 0}}, "VASP's_error_in_b_in_HSE06_percent": 1}}}, "about_the_shells": "No symmetry was imposed on the runs. The approximate point group has those of the crystal's operations that keep the nearby atoms within 0.07 Å (0.2 Å in a flexible network, if its bonds match), and the main spins and their couplings within 15%, in HSE06 or on a mesh if one was run. Spins and tensors are averaged over it, since the supercell and its k-point often have less symmetry than the defect. Where they split like nuclei by more than that, the group found is too low. A shell is the nuclei of one element that lie about as far from the defect's middle and whose principal values match within about 5% of the largest, by symmetry or by chance. Its values are their mean, and its place, neighbours and axis are those of one of them. Only the defect's own atoms, those with the most spin and the most strongly coupled are given, and none that lies nearly as close to the defect's image in the next cell. The values are for one frozen structure, whose spin can be gathered on fewer atoms than ESR finds. A real centre that hops or tunnels between like distortions shows their average, and one on another of the host's sites may differ.", "approximate_point_group": "D4h", "shells": [{"nucleus": "¹⁰⁵Pd", "count": 1, "role": "the defect's own and the one with the most spin in HSE06", "place_Å": "0.00 0.00 0.00", "neighbours": "6 O at 2.05 to 2.21 Å", "spin_on_each_atom": {"HSE06": 0.612, "DD-PBE0": 0.632, "r²SCAN": 0.605, "PBEsol": 0.55}, "spin_in_its_sphere_in_HSE06": {"p": -0.004, "d": 0.617}, "isotropic_a_MHz": {"HSE06": 74.6, "DD-PBE0": 87.1, "r²SCAN": 82.8, "PBEsol": 35.1}, "core's_part_of_a_in_HSE06_MHz": 23.7, "axial_b_MHz": {"HSE06": -37.2, "DD-PBE0": -38.0, "r²SCAN": -34.1, "PBEsol": -34.6}, "principal_values_in_HSE06_MHz": [112, 112, 0.33], "axis_of_b_in_HSE06": "1.00 0.00 0.00"}, {"nucleus": "¹⁷O", "count": 2, "place_Å": "2.21 0.00 0.00", "from_the_nearest_atom_with_the_most_spin_Å": 2.21, "neighbours": "5 Mg at 2.05 to 2.11 Å and 1 Pd at 2.21 Å", "spin_on_each_atom": {"HSE06": 0.147, "DD-PBE0": 0.143, "r²SCAN": 0.152, "PBEsol": 0.158}, "spin_in_its_sphere_in_HSE06": {"s": 0.01, "p": 0.128}, "isotropic_a_MHz": {"HSE06": -73.6, "DD-PBE0": -76.4, "r²SCAN": -80.5, "PBEsol": -66.8}, "core's_part_of_a_in_HSE06_MHz": 20.6, "axial_b_MHz": {"HSE06": -25.4, "DD-PBE0": -25.0, "r²SCAN": -25.9, "PBEsol": -25.5}, "principal_values_in_HSE06_MHz": [-124, -48.2, -48.2], "axis_of_b_in_HSE06": "1.00 0.00 0.00", "quadrupole_coupling_eQVzz/h_MHz": {"HSE06": -2.82, "DD-PBE0": -2.75, "r²SCAN": -2.78, "PBEsol": -2.95}, "η_in_HSE06": 0.0}, {"nucleus": "¹⁷O", "count": 4, "place_Å": "0.00 -2.05 0.00", "from_the_nearest_atom_with_the_most_spin_Å": 2.05, "neighbours": "1 Pd at 2.05 Å and 5 Mg at 2.12 to 2.19 Å", "spin_on_each_atom": {"HSE06": 0.017, "DD-PBE0": 0.016, "r²SCAN": 0.015, "PBEsol": 0.021}, "spin_in_its_sphere_in_HSE06": {"s": 0.002, "p": 0.015}, "isotropic_a_MHz": {"HSE06": -12.6, "DD-PBE0": -12.8, "r²SCAN": -14.2, "PBEsol": -12.3}, "core's_part_of_a_in_HSE06_MHz": 2.35, "axial_b_MHz": {"HSE06": -3.92, "DD-PBE0": -3.76, "r²SCAN": -3.58, "PBEsol": -4.19}, "principal_values_in_HSE06_MHz": [-20.5, -8.77, -8.68], "axis_of_b_in_HSE06": "0.00 1.00 0.00", "quadrupole_coupling_eQVzz/h_MHz": {"HSE06": -5.96, "DD-PBE0": -5.94, "r²SCAN": -5.9, "PBEsol": -5.86}, "η_in_HSE06": 0.01}, {"nucleus": "²⁵Mg", "count": 2, "place_Å": "4.26 0.00 0.00", "from_the_nearest_atom_with_the_most_spin_Å": 4.26, "neighbours": "6 O at 2.05 to 2.11 Å", "spin_on_each_atom": {"HSE06": 0.009, "DD-PBE0": 0.008, "r²SCAN": 0.01, "PBEsol": 0.011}, "spin_in_its_sphere_in_HSE06": {"s": 0.002, "p": 0.002, "d": 0.001}, "isotropic_a_MHz": {"HSE06": -3.64, "DD-PBE0": -3.38, "r²SCAN": -3.95, "PBEsol": -4.77}, "axial_b_MHz": {"HSE06": -0.53, "DD-PBE0": -0.51, "r²SCAN": -0.58, "PBEsol": -0.57}, "principal_values_in_HSE06_MHz": [-4.7, -3.1, -3.1], "axis_of_b_in_HSE06": "1.00 0.00 0.00", "quadrupole_coupling_eQVzz/h_MHz": {"HSE06": -2.44, "DD-PBE0": -2.47, "r²SCAN": -2.54, "PBEsol": -2.18}, "η_in_HSE06": 0.0}, {"nucleus": "²⁵Mg", "count": 4, "place_Å": "0.00 0.00 -4.24", "from_the_nearest_atom_with_the_most_spin_Å": 4.24, "neighbours": "6 O at 2.07 to 2.20 Å", "spin_on_each_atom": {"HSE06": 0.002, "DD-PBE0": 0.001, "r²SCAN": 0.002, "PBEsol": 0.002}, "isotropic_a_MHz": {"HSE06": -0.57, "DD-PBE0": -0.54, "r²SCAN": -0.64, "PBEsol": -0.7}, "axial_b_MHz": {"HSE06": -0.11, "DD-PBE0": -0.11, "r²SCAN": -0.11, "PBEsol": -0.11}, "principal_values_in_HSE06_MHz": [-0.79, -0.47, -0.46], "axis_of_b_in_HSE06": "0.00 0.00 1.00", "quadrupole_coupling_eQVzz/h_MHz": {"HSE06": 4.58, "DD-PBE0": 4.55, "r²SCAN": 4.68, "PBEsol": 4.41}, "η_in_HSE06": 0.05}, {"nucleus": "²⁵Mg", "count": 8, "place_Å": "2.15 0.00 -2.10", "from_the_nearest_atom_with_the_most_spin_Å": 3.01, "neighbours": "6 O at 2.07 to 2.15 Å", "spin_on_each_atom": {"HSE06": -0.002, "DD-PBE0": -0.002, "r²SCAN": -0.002, "PBEsol": -0.001}, "isotropic_a_MHz": {"HSE06": 0.58, "DD-PBE0": 0.59, "r²SCAN": 0.58, "PBEsol": 0.6}, "axial_b_MHz": {"HSE06": -0.12, "DD-PBE0": -0.12, "r²SCAN": -0.12, "PBEsol": -0.12}, "principal_values_in_HSE06_MHz": [0.74, 0.66, 0.35], "axis_of_b_in_HSE06": "-0.58 0.00 0.81", "quadrupole_coupling_eQVzz/h_MHz": {"HSE06": 1.85, "DD-PBE0": 1.87, "r²SCAN": 1.88, "PBEsol": 1.71}, "η_in_HSE06": 0.55}], "agreement_between_methods": {"about": "Each is against HSE06. The overlap is 1 − Σ|s − s′|/Σ(|s| + |s′|) over all atoms, and is 1 where their spins are the same. The counts and the mean are over the shells above that have a principal value of 5 MHz or more in HSE06, and the mean is of the changes' sizes, in the principal value whose axis lies nearest to that of HSE06's largest.", "DD-PBE0": {"overlap_of_the_atoms'_spins": 0.98, "shells_with_the_same_sign_of_a": "3 of 3", "same_strongest_shell": true, "mean_change_in_the_largest_principal_value_percent": 5}, "r²SCAN": {"overlap_of_the_atoms'_spins": 0.99, "shells_with_the_same_sign_of_a": "3 of 3", "same_strongest_shell": true, "mean_change_in_the_largest_principal_value_percent": 5}, "PBEsol": {"overlap_of_the_atoms'_spins": 0.94, "shells_with_the_same_sign_of_a": "3 of 3", "same_strongest_shell": true, "mean_change_in_the_largest_principal_value_percent": 15}}, "host_crystal": {"space_group": "Fm-3m", "primitive_cell_Å": ["2.1019 -2.1019 0.0000", "-2.1019 0.0000 -2.1019", "2.1019 2.1019 0.0000"], "supercell_matrix": [[1, 4, 5], [-1, -2, 3], [3, -2, -1]], "nearest_image_Å": 12.6}, "run_times": ["a rough start in PBEsol or PBEsol+U, an HSE06 relaxation, and the couplings in HSE06 and then in the three other methods, in VASP (160 atoms): 5,038 s on 16 vCPUs (AMD EPYC)."]}